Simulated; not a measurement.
{"formula": "KVMo2O8", "space_group": "C2/c", "property": "magnetic ground state among collinear orders", "method": {"name": "r²SCAN+U (U = 1 eV on V and 2.7 eV on Mo)", "program": "dft", "known_error": "On oxides and halides with a U in our tests, it told rightly whether a magnet has a net moment or is an antiferromagnet in 158 of 184, missed measured ordered moments by 0.3 μB on average, and gave an order to 10 of 11 that really have none. Its competing phases and elements may have used any of our builds. Put on one zero, their energies agreed within 0.13 meV per atom in nine of ten, but about one magnetic run in fifty ended in another state."}, "notes": ["The moments are spins alone, and a site's is that within a sphere whose radius is about 0.4 of its atom's shortest bond.", "In our tests on oxides, the gap in r²SCAN with a U missed measured ones by 0.5 eV on average, and was about as often too wide as too narrow."], "caution": "Some of these results are doubtful; see the notes after them.", "values": {"magnetic_order": "ferromagnetic", "kind_of_order_is_decided_in_this_method": false, "net_moment_μB_per_formula_unit": 2.0, "magnetisation_T": 0.12, "site_moments_μB": {"V": 1.48, "Mo": 0.04}, "list_of_orders": [{"order": "parallel spins", "energy_meV_per_magnetic_atom": 0}, {"order": "spins opposed in none of the V–V pairs at 5.37 Å, none at 5.75 Å and all at 7.64 Å", "energy_meV_per_magnetic_atom": 0.0}, {"order": "spins opposed in half of the V–V pairs at 5.37 Å, none at 5.75 Å and none at 7.64 Å", "energy_meV_per_magnetic_atom": 2.9}, {"order": "spins opposed in half of the V–V pairs at 5.37 Å, none at 5.75 Å and half at 7.64 Å", "energy_meV_per_magnetic_atom": 2.9}, {"order": "spins opposed in all of the V–V pairs at 5.37 Å, none at 5.75 Å and none at 7.64 Å", "energy_meV_per_magnetic_atom": 5.8}]}, "structure": {"cell": {"a": 17.589, "b": 5.749, "c": 9.065, "beta": 119.74}, "sites": [["K", "4e", 0, 0.6714, 0.25], ["V", "4c", 0.25, 0.25, 0], ["Mo", "8f", 0.1488, 0.2231, 0.2654], ["O", "8f", 0.0442, 0.2803, 0.105], ["O", "8f", 0.1464, 0.06, 0.8502], ["O", "8f", 0.1784, 0.4483, 0.4198], ["O", "8f", 0.2205, 0.2197, 0.1809]], "relaxed_in": "r²SCAN+U (U = 1 eV on V and 2.7 eV on Mo)", "starting_structure": "a guess, made by putting other elements into another crystal's structure, and relaxing or resizing it with learned potentials"}, "ground_state": {"method": "r²SCAN+U", "program": "dft", "energy_above_hull_meV_per_atom": 3}, "notes_on_the_results": {"notes": ["By their coarse meshes of k-points, the list's energies can be several meV off.", "The magnetic order is undecided, since the lowest states are too close to rank with confidence. One of them has opposed spins and no net moment, and the values are for another.", "This is the lowest state found from ten collinear starts. The list's distances and energies, per V, are from rougher runs with fewer k-points, on the structure relaxed from parallel spins. With the full k-points, and relaxed only where that promised a gain, the best other state lies within 0.1 meV per V of it. In the rougher runs, an opposed order at +2.9 meV per V has a gap in r²SCAN+U that is 0.11 eV wider than parallel spins'. The list leaves out further states, from +5.8 up.", "The electrons with a U may settle in several states, and this is the lowest that a search found in this cell."]}}